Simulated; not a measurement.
{"formula": "TmTe", "space_group": "Fm-3m", "property": "formation and cohesive energy", "units": {"formation energy": "eV per atom"}, "notes": ["The measured volume is a single paper's, mostly at room temperature, and other papers' can differ from it by 1 or 2%.", "These energies are for 0 K, without zero-point motion, and without spin–orbit coupling unless their method names it.", "The starting structure is a measured one from the Crystallography Open Database, with 2 atoms in the primitive cell.", "Our PAW files hold the 4f electrons of Tm in the core, as those of a trivalent ion, so its 4f moments and levels are left out unless a method treats that shell by name. The crystal may really hold Tm²⁺, and values for the trivalent ion would then be far off through no fault of the functionals.", "A method without structure_from relaxed the crystal itself. Its time sums all of its runs on this crystal, with any search of magnetic orders. A method with structure_from starts from that ground state, whose runs its time leaves out, and so does one with relaxed_again_from, which then relaxes the crystal by its own method. Runs on elements and free atoms, which many crystals share, are mostly left out too. Machines differ, so like runs' times can differ severalfold. K-points are counted before symmetry."], "calculated": {"the local density approximation": [], "GGAs": [], "GGAs with dispersion forces": [], "meta-GGAs": [], "hybrid functionals": []}, "without_a_value": [{"methods": ["HSE06 in VASP"], "why": "Our set-up doesn't run it."}, {"methods": ["r²SCAN in ABINIT"], "why": "Our set-up doesn't run it."}, {"methods": ["r²SCAN-L in VASP"], "why": "Our set-up doesn't run it."}], "notes_on_the_results": {"notes_on_several_methods": [{"methods": ["r²SCAN", "r²SCAN+rVV10", "r²SCAN+rVV10, corrected for spin–orbit coupling", "r²SCAN, corrected for spin–orbit coupling"]}]}}